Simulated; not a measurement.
{"formula": "Ta4AlC3", "space_group": "P6_3/mmc", "property": "the elastic constants, and the bulk, shear and Young's moduli", "method": {"name": "small strains, starting from the crystal as relaxed in vdW-DF3-opt2", "program": "VASP 6.6.1", "run_in": "vdW-DF3-opt2", "as_run": ["VASP strained the relaxed crystal, in vdW-DF3-opt2."], "in_general": "The cell is strained slightly along each independent direction, its atoms are relaxed, and the elastic constants are read from the stresses, in the ground state's own method and magnetic order. The moduli are Hill's means for a dense polycrystal at 0 K. They say how a perfect crystal gives at first, and nothing of when it yields or breaks. Our DFT code, VASP or ABINIT gives the forces and stresses, and our own scripts fit the constants to them. Outside our DFT code they also relax the atoms, and they correct VASP's stress for its cutoff.", "caveats": ["Two forms have this group. This is β, with some Ta in trigonal prisms of C, and α is calculated apart."]}, "notes": ["VASP strained the relaxed crystal, in vdW-DF3-opt2."], "values": {"bulk_modulus_in_GPa": 246, "shear_modulus_in_GPa": 152, "Young's_modulus_in_GPa": 378}, "structure": {"cell": {"a": 3.087, "c": 24.615}, "sites": [["Ta", "4f", "1/3", "2/3", 0.0548], ["Ta", "4f", "1/3", "2/3", 0.6595], ["Al", "2c", "1/3", "2/3", 0.25], ["C", "2a", 0, 0, 0], ["C", "4e", 0, 0, 0.1103]], "relaxed_in": "vdW-DF3-opt2", "starting_structure": "a calculated one from the Materials Project"}, "notes_on_the_results": {"notes": ["Elastic constants in GPa (atoms relaxed under strains of about 2%, x along a and y in the plane of a and b): C₁₁ = 465, C₁₂ = 137, C₁₃ = 146, C₃₃ = 423, C₄₄ = 145.", "A polycrystal, by Hill's mean: bulk modulus 246 GPa, shear modulus 152 GPa, Young's modulus 378 GPa, Poisson's ratio 0.24."]}, "run_times": {"this_calculation": ["The learned potential PET-OMat, finite-difference Hessian to precondition DFT's relaxation, 4 runs (16 atoms): 8 to 9 s each on 4 vCPUs (AMD EPYC), summing to 34 s.", "VASP, vdW-DF3-opt2 relaxation in a fixed cell for the elastic constants, 4 runs (16 atoms, 1,083 k-points): from 7.3 min to 32 min (both of those: 3 steps) on 32 vCPUs (AMD EPYC), summing to 75 min.", "Together these used 40 vCPU-hours."]}}